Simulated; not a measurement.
{"formula": "Cu2TiF8", "space_group": "C2/m", "property": "a calculation that gave no result", "of": {"calculation": "magnetocrystalline anisotropy", "settings": {"functional": "r2SCAN", "self-consistent": false}}, "method": {"name": "magnetocrystalline anisotropy, for the crystal as relaxed in r²SCAN+U+rVV10 (U = 3 eV on Cu and 1.4 eV on Ti)", "program": "dft"}, "notes": ["The remaining notes are on the crystal's structure and ground state.", "In our tests on five chlorides and bromides, the gap in r²SCAN with a U was up to 1.5 eV too narrow. We have tested no fluoride, whose gap may be several eV too narrow.", "r²SCAN+U+rVV10 can choose the wrong magnetic order, or give one to a crystal that really has none."], "structure": {"cell": {"a": 7.968, "b": 7.014, "c": 4.76, "beta": 103.31}, "sites": [["Cu", "4i", 0.3247, 0, 0.5327], ["Ti", "2a", 0, 0, 0], ["F", "4i", 0.1693, 0, 0.7836], ["F", "4i", 0.441, 0, 0.2384], ["F", "8j", 0.1295, 0.1781, 0.255]], "relaxed_in": "r²SCAN+U+rVV10 (U = 3 eV on Cu and 1.4 eV on Ti)", "starting_structure": "a calculated one from the Alexandria database"}, "ground_state": {"method": "r²SCAN+U+rVV10", "program": "dft", "energy_above_hull_meV_per_atom": 85, "magnetic_order": "antiferromagnetic"}, "notes_on_the_results": {"notes": ["The anisotropy is not settled, since second variation couldn't be solved, and self-consistent runs alone aren't made for an order of so low a symmetry. The finest k-mesh has 48 points, with a smearing of 0.05 eV."]}, "run_times": {"this_calculation": ["r²SCAN single point with force-theorem magnetic anisotropy, stopped by an error (22 atoms, 48 k-points, spin-polarised): 26 s on 16 vCPUs (AMD EPYC).", "r²SCAN single point (22 atoms, 48 k-points, spin-polarised): 9 s on 16 vCPUs (AMD EPYC).", "pymatgen, Ewald sums of magnetic dipoles: 1 s on 4 vCPUs (AMD EPYC).", "Together these used 9.4 vCPU-minutes."]}}